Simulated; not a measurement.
{"material": "amorphous SiO₂/largely crystalline HfO₂ with an oxide layer of 75% Th and 25% B", "family": "dipole layers between amorphous silica and largely crystalline hafnia", "design": {"dopant": "B", "codopant": "Th", "share": 75}, "added_cations_1e14_per_cm2": {"B": 1.81, "Th": 5.44}, "method": "Learned potentials made this structure. NEP89 quenched the two films, and PET-MAD relaxed them, and then, with every mass set to 25 u, melted the middle of the stack at 5000 K, held it at 3200 K for 4.5 ps, cooled it to 1400 K in 9 ps and then to 100 K, and relaxed it. r²SCAN at 500 eV (PAW, Γ point, dipole correction) then relaxed it for up to 12 steps, towards 0.12 eV/Å. Atoms tagged 0 stayed where the potentials put them, and those tagged 2 moved as one body. The undoped stacks' and crystalline oxides' values were calculated beforehand in the DFT code, with the same PAW files. A threshold shift is the vacuum step of a blank, which is the same stack with a layer of HfO₂, less this stack's.", "check_against_measurements": "This method missed its check: for six elements, differences between mean shifts were 0.32 V off, where 0.25 was allowed and predicting no change gives 0.44. That supports a large change's direction, and not its size. The other quantities are unchecked. No measured shift was compared for B. No measured shift was compared for Th.", "limits": "There is no silicon channel, gate metal or fixed charge, and the layer was put at the interface by hand. The potentials have no explicit long-range electrostatics. PET-MAD's energies favour large dipoles more than r²SCAN's do, so it probably exaggerates differences between layers. The slab's free faces can set its gap. The melt's height is fixed by an assumed volume for each oxide, which the added thickness mostly repeats.", "note": "This is one small glass. Its step scatters from glass to glass by 0.6 to 1.2 V, depending on the layer, so only the mean of many is a prediction. A state's shares are as the DFT code divides it among the atoms, and another division would give other shares.", "zero_of_the_shifts": "The blank only adds HfO₂ to HfO₂, which should shift nothing, yet its vacuum step lies 0.26 ± 0.05 V from that of the stack with no layer, for an unknown cause. So the zero of these shifts is unsure by about that much, and those from the blank were mostly more negative than the measured ones.", "threshold_shift_of_all_cells_V": {"mean": -0.376, "standard_error": 0.064, "cells": 128, "mean_from_the_stack_with_no_layer": -0.111}, "r2SCAN": {"vacuum_step_hafnia_less_silica_eV": -0.985, "slab_gap_eV": 4.341, "highest_filled_state_shares": {"O": 0.92, "Si": 0.01, "Hf": 0.02, "Th": 0.06, "B": 0.0}, "lowest_empty_state_shares": {"O": 0.39, "Si": 0.0, "Hf": 0.61, "Th": 0.0, "B": 0.0}, "threshold_shift_V": 0.211, "largest_force_left_eV_per_angstrom": 0.06, "dopants": {"B": {"effective_coordination_number": 3.47, "oxygen_bond_angstrom": 1.417, "share_of_its_oxygens_on_Si": 0.71, "share_of_its_oxygens_on_Hf": 0.0}, "Th": {"effective_coordination_number": 5.46, "oxygen_bond_angstrom": 2.333, "share_of_its_oxygens_on_Si": 0.36, "share_of_its_oxygens_on_Hf": 0.44}}, "Si_O_Si_bridges": 43, "oxygens_on_one_Si": 10, "O_O_bonds": 0}, "structure_from_the_learned_potentials": {"cell_angstrom": [10.5, 10.5, 29.0], "elements": "O O O O O O Si O O O O Si O Si O O O O O O Si Si O O O Si O O Si Si O O Si O O O Si Si O O O Si O Si O Si O O O O O Si Si Si O O Si Si O Si O Si O Si O O O Si O O O Si O O O Hf O O O Hf Hf Hf O O O Hf Hf O O O O O O O O O O O Hf O O Hf O Hf O Hf O O Hf Hf O O Hf O O Hf Hf Hf O O O O O Hf Hf Hf O O O O O O Hf O O O Hf Hf O O Hf Hf O O O O Th O O O O Th O Th O Th O O Th B O O O Th O O B", "tags": "10001101011011010100010001101011110100110100101110011000110110110010001012112222121121221212222111111221211221212112211222212111121221121112221211111111111111111111111", "positions_angstrom": [[0.178, 4.961, 12.226], [0.661, 9.747, 8.02], [6.392, 0.08, 5.755], [7.056, 6.276, 7.645], [9.361, 0.963, 12.397], [6.696, 4.064, 9.386], [3.548, 4.322, 8.267], [7.646, 1.544, 15.091], [1.014, 5.761, 5.397], [2.03, 9.24, 10.605], [4.392, 4.692, 16.55], [2.032, 4.522, 5.696], [4.826, 6.973, 11.536], [6.72, 10.108, 9.66], [0.21, 8.219, 5.902], [8.579, 2.254, 9.363], [8.786, 9.761, 6.745], [3.878, 5.34, 9.51], [6.623, 9.384, 8.17], [3.448, 2.837, 8.914], [7.683, 5.137, 8.576], [5.164, 8.544, 11.94], [4.848, 4.446, 7.298], [6.923, 8.059, 5.82], [3.56, 4.6, 5.044], [10.344, 5.955, 9.326], [4.947, 4.329, 11.822], [0.083, 6.417, 7.809], [1.51, 10.185, 9.362], [8.781, 2.547, 7.77], [8.242, 10.08, 10.224], [2.604, 5.447, 11.696], [2.313, 9.79, 12.12], [3.768, 9.221, 12.513], [0.452, 0.403, 5.642], [1.737, 2.955, 11.487], [10.4, 6.648, 6.199], [6.131, 1.59, 6.323], [0.836, 4.704, 9.699], [8.367, 6.125, 12.313], [1.228, 3.154, 5.247], [1.375, 4.485, 11.225], [7.602, 1.926, 6.882], [0.953, 1.858, 6.208], [0.044, 6.961, 10.591], [5.069, 4.354, 5.691], [8.761, 5.711, 9.598], [5.697, 9.252, 10.577], [7.06, 2.798, 11.636], [2.431, 1.623, 6.818], [10.278, 2.245, 7.262], [9.534, 10.425, 11.166], [7.113, 2.588, 10.036], [3.51, 1.493, 8.01], [5.62, 2.829, 5.371], [5.017, 1.381, 7.476], [7.943, 5.572, 13.815], [5.978, 3.407, 12.69], [8.871, 6.285, 5.712], [4.135, 5.553, 11.125], [0.291, 0.436, 10.195], [7.275, 6.494, 6.054], [6.771, 4.415, 13.739], [9.931, 6.445, 12.022], [2.263, 4.556, 7.308], [8.531, 4.134, 7.638], [6.281, 1.205, 9.732], [10.399, 9.663, 6.575], [6.222, 5.468, 5.299], [3.064, 0.186, 8.819], [0.047, 7.244, 13.296], [7.186, 9.444, 6.634], [6.127, 8.968, 13.168], [4.093, 10.267, 23.943], [3.862, 9.327, 19.784], [9.336, 7.977, 19.796], [9.329, 2.621, 21.942], [7.589, 7.827, 23.898], [7.595, 10.27, 23.946], [5.84, 3.868, 23.526], [6.033, 2.613, 19.802], [7.592, 1.21, 22.421], [2.285, 1.315, 18.257], [7.603, 1.311, 20.31], [4.091, 2.574, 23.893], [0.552, 0.077, 18.299], [4.095, 6.454, 22.42], [9.342, 0.09, 22.132], [4.031, 9.397, 16.017], [4.09, 5.018, 23.951], [0.59, 1.38, 20.268], [2.335, 2.614, 21.941], [0.596, 5.014, 23.956], [9.337, 7.868, 21.94], [5.844, 0.091, 22.129], [7.593, 6.738, 20.355], [7.419, 4.806, 16.909], [6.633, 1.951, 18.017], [2.249, 2.626, 19.781], [0.271, 7.031, 16.168], [4.74, 1.304, 16.373], [5.845, 9.12, 23.518], [5.838, 2.618, 21.938], [4.102, 5.622, 18.249], [7.59, 5.019, 23.955], [9.333, 2.528, 19.848], [7.846, 3.875, 19.845], [0.586, 2.572, 23.896], [9.339, 3.869, 23.53], [5.678, 8.304, 19.818], [5.844, 5.339, 22.136], [4.146, 1.84, 20.152], [7.592, 6.458, 22.426], [4.061, 6.782, 20.236], [7.352, 9.698, 16.343], [2.346, 9.116, 23.518], [0.596, 6.452, 22.423], [7.634, 0.046, 18.249], [2.156, 9.268, 17.876], [2.351, 7.863, 21.934], [7.585, 2.576, 23.899], [4.099, 7.825, 23.891], [9.344, 5.342, 22.143], [2.297, 8.066, 19.76], [4.092, 1.205, 22.418], [0.742, 5.437, 18.382], [0.615, 6.66, 20.234], [7.615, 9.172, 19.808], [2.544, 6.607, 14.819], [0.601, 7.822, 23.89], [5.706, 9.928, 18.427], [2.344, 5.336, 22.133], [9.343, 9.121, 23.523], [9.64, 9.18, 14.378], [5.503, 4.4, 19.092], [0.594, 10.263, 23.949], [7.326, 5.475, 18.752], [3.896, 10.492, 17.759], [2.673, 4.386, 19.005], [2.34, 0.088, 22.13], [0.591, 1.204, 22.423], [2.342, 3.868, 23.526], [0.554, 9.201, 19.888], [5.845, 7.867, 21.934], [1.29, 9.306, 13.322], [9.362, 1.317, 18.216], [8.682, 7.776, 16.103], [9.823, 9.016, 11.935], [0.54, 0.091, 16.229], [0.297, 3.834, 19.521], [5.371, 2.306, 13.701], [5.813, 0.027, 14.769], [2.346, 6.76, 18.111], [0.981, 5.104, 14.751], [1.078, 2.433, 13.744], [1.948, 8.493, 15.618], [5.84, 6.947, 18.292], [7.378, 6.796, 14.682], [9.757, 1.059, 14.588], [10.378, 8.717, 13.204], [0.816, 4.362, 16.751], [9.239, 4.952, 14.558], [9.244, 6.424, 18.356], [6.046, 3.306, 16.067], [2.323, 0.892, 12.316], [9.362, 9.17, 18.007], [1.676, 2.09, 12.564]]}, "structure_after_r2SCAN": {"cell_angstrom": [10.5, 10.5, 29.0], "elements": "O O O O O O Si O O O O Si O Si O O O O O O Si Si O O O Si O O Si Si O O Si O O O Si Si O O O Si O Si O Si O O O O O Si Si Si O O Si Si O Si O Si O Si O O O Si O O O Si O O O Hf O O O Hf Hf Hf O O O Hf Hf O O O O O O O O O O O Hf O O Hf O Hf O Hf O O Hf Hf O O Hf O O Hf Hf Hf O O O O O Hf Hf Hf O O O O O O Hf O O O Hf Hf O O Hf Hf O O O O Th O O O O Th O Th O Th O O Th B O O O Th O O B", "tags": "10001101011011010100010001101011110100110100101110011000110110110010001012112222121121221212222111111221211221212112211222212111121221121112221211111111111111111111111", "positions_angstrom": [[0.13, 5.001, 12.104], [0.661, 9.747, 8.02], [6.392, 0.08, 5.755], [7.056, 6.276, 7.645], [9.427, 0.912, 12.383], [6.689, 4.055, 9.352], [3.548, 4.322, 8.267], [7.892, 1.581, 14.963], [1.014, 5.761, 5.397], [2.074, 9.223, 10.576], [4.764, 4.775, 16.253], [2.032, 4.522, 5.696], [4.794, 6.982, 11.483], [6.715, 10.113, 9.652], [0.21, 8.219, 5.902], [8.595, 2.245, 9.352], [8.786, 9.761, 6.745], [3.856, 5.348, 9.498], [6.623, 9.384, 8.17], [3.448, 2.837, 8.914], [7.683, 5.137, 8.576], [5.178, 8.539, 11.875], [4.848, 4.446, 7.298], [6.923, 8.059, 5.82], [3.56, 4.6, 5.044], [10.341, 5.932, 9.294], [5.003, 4.37, 11.791], [0.083, 6.417, 7.809], [1.524, 10.174, 9.351], [8.781, 2.547, 7.77], [8.232, 10.065, 10.234], [2.593, 5.374, 11.68], [2.402, 9.835, 12.053], [3.807, 9.205, 12.521], [0.452, 0.403, 5.642], [1.689, 2.934, 11.368], [10.4, 6.648, 6.199], [6.131, 1.59, 6.323], [0.826, 4.672, 9.62], [8.447, 6.4, 12.219], [1.228, 3.154, 5.247], [1.341, 4.465, 11.143], [7.602, 1.926, 6.882], [0.953, 1.858, 6.208], [0.136, 6.997, 10.468], [5.069, 4.354, 5.691], [8.764, 5.705, 9.6], [5.63, 9.274, 10.502], [7.131, 2.826, 11.586], [2.431, 1.623, 6.818], [10.278, 2.245, 7.262], [9.556, 10.398, 11.141], [7.127, 2.588, 10.002], [3.51, 1.493, 8.01], [5.62, 2.829, 5.371], [5.017, 1.381, 7.476], [7.996, 5.831, 13.7], [6.1, 3.507, 12.636], [8.871, 6.285, 5.712], [4.126, 5.551, 11.109], [0.308, 0.426, 10.175], [7.275, 6.494, 6.054], [6.988, 4.544, 13.577], [10.029, 6.578, 11.923], [2.263, 4.556, 7.308], [8.531, 4.134, 7.638], [6.29, 1.211, 9.712], [10.399, 9.663, 6.575], [6.222, 5.468, 5.299], [3.064, 0.186, 8.819], [0.34, 7.292, 13.136], [7.186, 9.444, 6.634], [6.23, 8.945, 13.009], [4.499, 10.234, 23.657], [4.266, 9.303, 19.592], [9.745, 7.942, 19.539], [9.736, 2.587, 21.655], [7.996, 7.794, 23.611], [8.002, 10.236, 23.66], [6.247, 3.835, 23.239], [6.436, 2.573, 19.52], [7.998, 1.176, 22.134], [2.625, 1.334, 17.991], [8.024, 1.271, 20.031], [4.497, 2.541, 23.606], [0.937, 0.037, 18.083], [4.502, 6.421, 22.134], [9.749, 0.057, 21.846], [4.44, 9.384, 15.891], [4.496, 4.984, 23.665], [0.972, 1.369, 19.994], [2.742, 2.581, 21.654], [1.002, 4.98, 23.669], [9.744, 7.835, 21.654], [6.251, 0.058, 21.842], [7.984, 6.713, 20.093], [7.834, 4.847, 16.668], [7.079, 1.922, 17.768], [2.617, 2.646, 19.487], [0.676, 6.986, 16.031], [5.086, 1.31, 16.247], [6.251, 9.086, 23.232], [6.244, 2.584, 21.651], [4.503, 5.632, 17.959], [7.997, 4.985, 23.669], [9.736, 2.521, 19.556], [8.218, 3.838, 19.614], [0.992, 2.538, 23.61], [9.746, 3.835, 23.244], [6.092, 8.287, 19.563], [6.25, 5.305, 21.85], [4.531, 1.802, 19.811], [7.999, 6.424, 22.139], [4.464, 6.746, 19.958], [7.743, 9.663, 16.162], [2.752, 9.083, 23.232], [1.002, 6.418, 22.137], [8.041, 0.014, 18.029], [2.564, 9.273, 17.707], [2.758, 7.83, 21.647], [7.991, 2.542, 23.612], [4.506, 7.791, 23.605], [9.75, 5.308, 21.857], [2.703, 8.038, 19.5], [4.498, 1.172, 22.132], [1.141, 5.445, 18.047], [1.043, 6.624, 19.938], [8.024, 9.13, 19.572], [2.821, 6.59, 14.525], [1.007, 7.789, 23.604], [6.107, 9.953, 18.254], [2.75, 5.303, 21.847], [9.75, 9.087, 23.237], [9.754, 9.109, 14.284], [5.889, 4.324, 18.73], [1.0, 10.23, 23.663], [7.706, 5.433, 18.521], [4.274, 10.53, 17.63], [3.051, 4.396, 18.69], [2.747, 0.055, 21.843], [0.998, 1.17, 22.136], [2.748, 3.834, 23.24], [0.952, 9.173, 19.679], [6.251, 7.833, 21.647], [1.346, 9.455, 13.254], [9.769, 1.306, 17.912], [8.959, 7.608, 15.964], [9.896, 8.971, 11.859], [0.961, -0.036, 16.019], [0.686, 3.822, 19.204], [5.544, 2.437, 13.69], [6.132, -0.033, 14.676], [2.77, 6.781, 17.78], [1.189, 5.175, 14.503], [1.209, 2.404, 13.646], [2.362, 8.447, 15.475], [6.26, 6.938, 18.03], [7.346, 6.982, 14.6], [10.002, 0.95, 14.559], [10.525, 8.735, 13.128], [1.092, 4.304, 16.466], [9.375, 5.456, 14.484], [9.62, 6.379, 18.131], [6.382, 3.298, 15.909], [2.49, 0.939, 12.163], [9.764, 9.132, 17.783], [1.767, 2.085, 12.447]]}, "run_times": ["melt and quench of 2 cells with the learned potential PET-MAD, 64 runs (167 atoms): 2,367 to 5,486 s each on 4 vCPUs (AMD EPYC, Intel Xeon).", "r²SCAN relaxation, 128 runs (167 atoms): 151 to 1,305 s each on 16 vCPUs (AMD EPYC, Intel Xeon).", "HSE06 single point, 4 runs (167 atoms): 779 to 1,494 s each on 16 vCPUs (AMD EPYC, Intel Xeon)."]}